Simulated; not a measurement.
{"material": "Hf0.5Zr0.5O2 with Sr on 9.38% of the cation sites and compensating vacancies on 4.69% of the O sites, stress-free", "wanted": "its permittivity, stiffness and piezoelectric constants", "series": ["Hf0.5Zr0.5O2 with n Sr on cation sites and n anion vacancies, in a cell of 32 formula units, stress-free: the number n changes", "Fluorite oxides with 3 Sr on cation sites and 3 anion vacancies, in a cell of 32 formula units, stress-free: the host changes", "Hf0.5Zr0.5O2 with 3 X on cation sites and 3 anion vacancies, in a cell of 32 formula units, stress-free: the element X changes"], "method": "Plane-wave PAW DFT in our DFT code, at 0 K, in a neutral periodic cell of 32 formula units, Zr15Hf14Sr3O61, with a smooth cutoff centred at 570 eV (510 in HSE06). Structures were searched with the learned potential PET-MAD, and relaxed on the forces of r²SCAN+rVV10. The cations are in one fixed quasi-random arrangement. Vacancies and guest anions are on the lowest sites that a search of each stress-free phase found. The search for the tetragonal phase leans against forms in which Hf and Zr lose their eighth bond, so such a form can lie lower. The cell's edges are relaxed and its angles held, but for the monoclinic one. Values in r²SCAN, PBEsol, LDA and HSE06 are each relaxed again in that functional, on its own lattice. Gaps are between the last filled and the first empty level on four k-points that include Γ, after a search for lower electronic states. Optical permittivities and Born charges are by perturbation theory, on k-points that our DFT code refines. The ions' harmonic response, the stiffness and the Berry phases are by finite differences on the k-point (¼, ¼, ¼), and in HSE06 on those four points.", "definitions": "Permittivities are relative and at fixed strain, stiffnesses are at fixed field, and piezoelectric constants are the proper ones. All are those of one domain, with no part from moving walls, hopping defects or a change of phase. Axes 1, 2 and 3 are x, y and z, which lie along or near each cell's a, b and c. In the polar phase a is the long axis, and c points along the polarisation as counted from the fluorite structure. The tetragonal phase has a cell like the fluorite's, and its fourfold axis is that of its largest shift, which is usually a. d33f is along c, with the plane across it clamped. A mean is a third of the trace. The effective polar frequency is that at which one vibration with all the Born charges' strength would give the ions' part of the permittivity. The shifts are means along axis 3, for a field or a strain along it, and linearity is tested only there. Coordinations are Hoppe's effective ones.", "known_errors": ["Mean errors of r²SCAN+rVV10 against measurements at room temperature, with marks that were set beforehand: monoclinic and polar fluorites' static permittivity, 17% on 4 values (mark 25%); bulk yttria-stabilised zirconia's static permittivity, 21% on 4 values (mark 20%) and 44% on 1 change with doping, which misses; doped tetragonal and cubic films' static permittivity, 41% on 6 values (mark 25%), which misses; yttria-stabilised zirconia's optical permittivity, 9% on 1 value (mark 10%).", "For HfO2 and its alloys alone, the sizes were off by these amounts: static permittivity −31 to +145% (8 values).", "For ZrO2 and its alloys alone, the sizes were off by these amounts: static permittivity −11 to +27% (6 values); optical permittivity +9% (1 value).", "Laboratories differ by up to about half on these permittivities. Stiffnesses, piezoelectric constants, strained films and uncompensated vacancies weren't checked against measurements.", "Against denser k-meshes, in one or two doped cells, the semilocal permittivities, stiffnesses and e33 moved by 0.2% at most, and the shears' e by under 2%, but the one k-point splits tetragonal HfO2's two equal principal values by up to 6%.", "In 16 polar cells VASP, along our DFT code's patterns of shifts, differed on average by 2.9% in the ions' part of ε33, 3.7% in e33 and 0.6% in C33.", "In 3 doped hafnias, the standard deviation between two or three quasi-random arrangements was 0 to 2% in the monoclinic phase's mean static permittivity, 1 to 5% in the polar one's, 18 to 39% in the tetragonal one's and 7 to 43% in e33.", "In 5 doped zirconias, the standard deviation between two or three quasi-random arrangements was 0 to 1% in the monoclinic phase's mean static permittivity, 1 to 10% in the polar one's, 2 to 7% in the tetragonal one's and 3 to 32% in e33."], "doubts": ["Some of these results are doubtful; see the notes after them."], "phases": {"polar orthorhombic (Pca2₁)": {"mean_static_permittivity": {"r²SCAN+rVV10": 24.5, "r²SCAN": 25.1, "PBEsol": 25.5, "LDA": 25.1, "HSE06": 24.3}, "static_permittivity_11_22_33": {"r²SCAN+rVV10": [21.5, 24.5, 27.5], "r²SCAN": [21.9, 25.4, 28.0], "PBEsol": [22.4, 26.0, 28.1], "LDA": [21.7, 24.8, 28.9], "HSE06": [21.1, 24.5, 27.2]}, "mean_optical_permittivity": {"r²SCAN+rVV10": 4.69, "r²SCAN": 4.66, "PBEsol": 5.09, "LDA": 5.1, "HSE06": 4.36}, "e33_C_per_m2": {"r²SCAN+rVV10": -1.26, "r²SCAN": -1.16, "PBEsol": -1.13, "LDA": -1.21, "HSE06": -1.1}, "e31_C_per_m2": {"r²SCAN+rVV10": -0.47, "r²SCAN": -0.83, "PBEsol": -0.48, "LDA": 0.38, "HSE06": -0.99}, "e32_C_per_m2": {"r²SCAN+rVV10": -1.12, "r²SCAN": -1.17, "PBEsol": -1.02, "LDA": -0.93, "HSE06": -1.16}, "e15_C_per_m2": {"r²SCAN+rVV10": 0.23, "r²SCAN": 0.13, "PBEsol": 0.14, "LDA": 0.39, "HSE06": 0.05}, "e24_C_per_m2": {"r²SCAN+rVV10": 0.65, "r²SCAN": 0.61, "PBEsol": 0.64, "LDA": 0.75, "HSE06": 0.53}, "d33_pm_per_V": {"r²SCAN+rVV10": -3.4, "r²SCAN": -2.6, "PBEsol": -3.0, "LDA": -4.6, "HSE06": -2.2}, "d31_pm_per_V": {"r²SCAN+rVV10": 1.3, "r²SCAN": -0.7, "PBEsol": 0.8, "LDA": 6.0, "HSE06": -1.7}, "d32_pm_per_V": {"r²SCAN+rVV10": -2.9, "r²SCAN": -2.7, "PBEsol": -2.6, "LDA": -3.7, "HSE06": -2.4}, "d15_pm_per_V": {"r²SCAN+rVV10": 4.9, "r²SCAN": 3.1, "PBEsol": 3.0, "LDA": 8.4, "HSE06": 1.3}, "d24_pm_per_V": {"r²SCAN+rVV10": 9.6, "r²SCAN": 9.1, "PBEsol": 9.7, "LDA": 11.7, "HSE06": 7.4}, "d33f_pm_per_V": {"r²SCAN+rVV10": -3.89, "r²SCAN": -3.63, "PBEsol": -3.63, "LDA": -3.65, "HSE06": -3.44}, "C11_C22_C33_GPa": {"r²SCAN+rVV10": [312, 339, 347], "r²SCAN": [298, 334, 345], "PBEsol": [300, 326, 335], "LDA": [312, 347, 353], "HSE06": [292, 341, 353]}, "C23_C13_C12_GPa": {"r²SCAN+rVV10": [124, 118, 134], "r²SCAN": [121, 109, 124], "PBEsol": [121, 114, 128], "LDA": [131, 128, 142], "HSE06": [120, 102, 118]}, "C44_C55_C66_GPa": {"r²SCAN+rVV10": [73, 59, 88], "r²SCAN": [71, 55, 84], "PBEsol": [69, 58, 82], "LDA": [70, 61, 85], "HSE06": [73, 54, 82]}, "Hill_bulk_and_shear_moduli_GPa": {"r²SCAN+rVV10": [194, 83], "r²SCAN": [186, 81], "PBEsol": [187, 79], "LDA": [200, 81], "HSE06": [184, 82]}, "gap_eV": {"r²SCAN+rVV10": 4.07, "r²SCAN": 4.09, "PBEsol": 3.58, "LDA": 3.58, "HSE06": 5.22}, "lattice_constants_A": {"r²SCAN+rVV10": [5.269, 5.092, 5.147], "r²SCAN": [5.287, 5.105, 5.161], "PBEsol": [5.26, 5.086, 5.14], "LDA": [5.209, 5.047, 5.099], "HSE06": [5.279, 5.1, 5.154]}, "what_explains_them_in_r²SCAN+rVV10": {"volume_per_cation_site_A3": 34.53, "density_g_per_cm3": 7.674, "by_element": {"Sr": {"coordination": 6.7, "bond_A": 2.468, "bader_charge_e": 1.6, "mean_born_charge_e": 2.61, "shift_against_O_pm_per_MV_per_cm": 0.95, "shift_against_O_pm_per_percent_of_strain": -0.98}, "Hf": {"coordination": 6.3, "bond_A": 2.116, "bader_charge_e": 2.71, "mean_born_charge_e": 5.16, "shift_against_O_pm_per_MV_per_cm": 0.98, "shift_against_O_pm_per_percent_of_strain": -0.97}, "Zr": {"coordination": 6.3, "bond_A": 2.135, "bader_charge_e": 2.68, "mean_born_charge_e": 5.27, "shift_against_O_pm_per_MV_per_cm": 1.09, "shift_against_O_pm_per_percent_of_strain": -0.99}, "O": {"coordination": 3.2, "bond_A": 2.134, "bader_charge_e": -1.36, "mean_born_charge_e": -2.61}}, "largest_shear_stress_that_the_held_shape_leaves_GPa": 0.6, "anions'_mean_polar_shift_A": 0.231, "vacancies'_and_guest_anions'_sites": [{"what": "anion vacancy", "bonded_sites": ["Hf", "Sr", "Zr"], "nearest_dopant_A": 2.0, "nearest_vacancy_A": 5.4}, {"what": "anion vacancy", "bonded_sites": ["Hf", "Sr", "Zr", "Zr"], "nearest_dopant_A": 2.2, "nearest_vacancy_A": 3.2}, {"what": "anion vacancy", "bonded_sites": ["Hf", "Hf", "Zr"], "nearest_dopant_A": 3.6, "nearest_vacancy_A": 3.2}], "effective_polar_frequency_per_cm": 283, "ions'_part_of_the_permittivity_33": {"linear": 22.8, "between fields of ±1 MV/cm": 22.9}, "with_the_ions_clamped": {"e33_C_per_m2": 0.47, "C33_GPa": 407}, "ions'_part_of_e33_C_per_m2": {"linear": -1.74, "between strains of ±0.5%": -1.74}}}, "tetragonal (P4₂/nmc)": {"mean_static_permittivity": {"r²SCAN+rVV10": 40.0, "r²SCAN": 31.3, "PBEsol": 36.5, "LDA": 29.7}, "static_permittivity's_principal_values": {"r²SCAN+rVV10": [25.9, 32.4, 61.6], "r²SCAN": [24.7, 31.5, 37.6], "PBEsol": [27.1, 33.6, 48.7], "LDA": [25.6, 28.6, 35.0]}, "mean_optical_permittivity": {"r²SCAN+rVV10": 4.77, "r²SCAN": 4.73, "PBEsol": 5.19, "LDA": 5.2}, "gap_eV": {"r²SCAN+rVV10": 4.31, "r²SCAN": 4.22, "PBEsol": 3.8, "LDA": 3.78}, "lattice_constants_A": {"r²SCAN+rVV10": [5.142, 5.132, 5.123], "r²SCAN": [5.154, 5.166, 5.138], "PBEsol": [5.135, 5.122, 5.114], "LDA": [5.09, 5.073, 5.072]}, "share_of_Hf_and_Zr_with_eight_bonds_of_those_that_vacancies_allow": {"r²SCAN+rVV10": 0.66, "r²SCAN": 0.39, "PBEsol": 0.66, "LDA": 0.66}, "no_value": {"r²SCAN+rVV10": "It's unstable against some strain, so nothing that rests on its stiffness is given.", "HSE06": "It distorted past our own limits for counting it as that phase. It ended 0.43 Å rms from the pure cubic phase, with 9 atoms over 0.7 Å from its sites, and 24% of the way to the antipolar phase."}, "note": "In r²SCAN+rVV10 it's nearer to the cubic phase than to the tetragonal one.", "what_explains_them_in_r²SCAN+rVV10": {"volume_per_cation_site_A3": 33.8, "density_g_per_cm3": 7.838, "by_element": {"Sr": {"coordination": 7.2, "bond_A": 2.487, "bader_charge_e": 1.6, "mean_born_charge_e": 2.59, "shift_against_O_pm_per_MV_per_cm": 1.76}, "Hf": {"coordination": 6.7, "bond_A": 2.138, "bader_charge_e": 2.73, "mean_born_charge_e": 5.27, "shift_against_O_pm_per_MV_per_cm": 1.38}, "Zr": {"coordination": 6.8, "bond_A": 2.157, "bader_charge_e": 2.69, "mean_born_charge_e": 5.35, "shift_against_O_pm_per_MV_per_cm": 1.68}, "O": {"coordination": 3.4, "bond_A": 2.157, "bader_charge_e": -1.37, "mean_born_charge_e": -2.65}}, "largest_shear_stress_that_the_held_shape_leaves_GPa": 0.8, "anions'_mean_tetragonal_shift_along_a_b_c_A": [0.06, 0.07, 0.0], "vacancies'_and_guest_anions'_sites": [{"what": "anion vacancy", "bonded_sites": ["Sr", "Zr", "Zr", "Zr"], "nearest_dopant_A": 2.2, "nearest_vacancy_A": 4.4}, {"what": "anion vacancy", "bonded_sites": ["Hf", "Hf", "Zr", "Zr"], "nearest_dopant_A": 4.3, "nearest_vacancy_A": 4.4}, {"what": "anion vacancy", "bonded_sites": ["Hf", "Hf", "Hf", "Zr"], "nearest_dopant_A": 4.3, "nearest_vacancy_A": 5.7}], "effective_polar_frequency_per_cm": 215, "ions'_part_of_the_permittivity_33": {"linear": 32.7, "between fields of ±1 MV/cm": 35.1}}}, "monoclinic (P2₁/c)": {"mean_static_permittivity": {"r²SCAN+rVV10": 19.8, "r²SCAN": 19.6, "PBEsol": 20.0, "LDA": 19.1, "HSE06": 18.9}, "static_permittivity's_principal_values": {"r²SCAN+rVV10": [17.0, 20.6, 21.9], "r²SCAN": [16.9, 20.0, 22.0], "PBEsol": [17.2, 20.4, 22.3], "LDA": [16.6, 19.8, 21.1], "HSE06": [16.4, 19.2, 21.0]}, "mean_optical_permittivity": {"r²SCAN+rVV10": 4.58, "r²SCAN": 4.54, "PBEsol": 4.95, "LDA": 4.96, "HSE06": 4.24}, "Hill_bulk_and_shear_moduli_GPa": {"r²SCAN+rVV10": [143, 66]}, "gap_eV": {"r²SCAN+rVV10": 3.94, "r²SCAN": 3.96, "PBEsol": 3.47, "LDA": 3.43, "HSE06": 5.06}, "lattice_constants_A": {"r²SCAN+rVV10": [5.304, 5.155, 5.209], "r²SCAN": [5.333, 5.176, 5.219], "PBEsol": [5.308, 5.157, 5.206], "LDA": [5.253, 5.113, 5.166], "HSE06": [5.333, 5.178, 5.208]}, "what_explains_them_in_r²SCAN+rVV10": {"angles_deg": [90.0, 90.0, 97.6], "volume_per_cation_site_A3": 35.29, "density_g_per_cm3": 7.508, "by_element": {"Sr": {"coordination": 6.3, "bond_A": 2.442, "bader_charge_e": 1.59, "mean_born_charge_e": 2.61, "shift_against_O_pm_per_MV_per_cm": 0.73}, "Hf": {"coordination": 6.4, "bond_A": 2.113, "bader_charge_e": 2.71, "mean_born_charge_e": 5.09, "shift_against_O_pm_per_MV_per_cm": 0.63}, "Zr": {"coordination": 6.4, "bond_A": 2.135, "bader_charge_e": 2.67, "mean_born_charge_e": 5.2, "shift_against_O_pm_per_MV_per_cm": 0.67}, "O": {"coordination": 3.2, "bond_A": 2.133, "bader_charge_e": -1.36, "mean_born_charge_e": -2.57}}, "largest_shear_stress_that_the_held_shape_leaves_GPa": 0.5, "vacancies'_and_guest_anions'_sites": [{"what": "anion vacancy", "bonded_sites": ["Hf", "Sr", "Zr"], "nearest_dopant_A": 2.1, "nearest_vacancy_A": 4.8}, {"what": "anion vacancy", "bonded_sites": ["Hf", "Sr", "Zr"], "nearest_dopant_A": 2.0, "nearest_vacancy_A": 4.8}, {"what": "anion vacancy", "bonded_sites": ["Hf", "Hf", "Zr"], "nearest_dopant_A": 3.6, "nearest_vacancy_A": 5.1}], "effective_polar_frequency_per_cm": 317, "ions'_part_of_the_permittivity_33": {"linear": 16.0, "between fields of ±1 MV/cm": 16.0}}}}, "changes": {"from": "Hf0.5Zr0.5O2, stress-free", "the polar phase's mean static permittivity": {"r²SCAN+rVV10": 1.6, "r²SCAN": 1.5, "PBEsol": 1.3, "LDA": 2.4, "HSE06": 1.6, "methods_agree_on_the_sign": "yes"}, "the polar phase's e33, in C/m²": {"r²SCAN+rVV10": 0.26, "r²SCAN": 0.21, "PBEsol": 0.31, "LDA": 0.4, "HSE06": 0.25, "methods_agree_on_the_sign": "yes"}, "the polar phase's d33 with its plane clamped, in pm/V": {"r²SCAN+rVV10": -0.01, "r²SCAN": -0.15, "PBEsol": 0.19, "LDA": 0.51, "HSE06": -0.12, "methods_agree_on_the_sign": "no"}, "the tetragonal phase's mean static permittivity": {"r²SCAN+rVV10": -20.2, "r²SCAN": -46.0, "PBEsol": -26.9, "LDA": -16.5, "methods_agree_on_the_sign": "yes"}, "the monoclinic phase's mean static permittivity": {"r²SCAN+rVV10": 1.3, "r²SCAN": 0.8, "PBEsol": 0.6, "LDA": 0.6, "HSE06": 0.8, "methods_agree_on_the_sign": "yes"}}, "r²SCAN+rVV10_structure_of_the_polar_phase": {"cell_A": [[10.539, 0.0, 0.0], [0.0, 10.184, 0.0], [0.0, 0.0, 10.295]], "fractional_positions": {"Sr": "0.9887 0.0040 0.9928; 0.7533 0.4893 0.7387; 0.5089 0.4924 0.4934", "Hf": "0.9856 0.9866 0.5117; 0.0202 0.7647 0.2476; 0.9836 0.4944 0.4928; 0.0180 0.2579 0.7479; 0.7382 0.7595 0.5038; 0.7686 0.2397 0.4902; 0.4961 0.7654 0.7472; 0.5135 0.7581 0.2464; 0.4823 0.4973 0.0113; 0.5094 0.2599 0.7703; 0.2587 0.9907 0.2534; 0.2320 0.7567 0.9980; 0.2288 0.7492 0.5034; 0.2317 0.2661 0.0063", "Zr": "0.0169 0.7508 0.7528; 0.9916 0.4930 0.9917; 0.0156 0.2618 0.2502; 0.7628 0.9871 0.7517; 0.7637 0.9987 0.2640; 0.7416 0.7750 0.0178; 0.7740 0.5117 0.2316; 0.7390 0.2629 0.0080; 0.4827 0.9880 0.9988; 0.4723 0.9737 0.4947; 0.4900 0.2323 0.2283; 0.2547 0.9936 0.7515; 0.2709 0.4874 0.7475; 0.2665 0.4930 0.2527; 0.2403 0.2591 0.5033", "O": "0.8534 0.8417 0.8708; 0.8805 0.8443 0.6265; 0.8692 0.8638 0.3808; 0.8703 0.8540 0.1427; 0.9411 0.5875 0.8210; 0.8257 0.5918 0.5406; 0.9381 0.5968 0.3074; 0.8144 0.5923 0.0511; 0.8788 0.3304 0.8799; 0.8995 0.3446 0.6078; 0.8459 0.3753 0.3661; 0.8891 0.3696 0.1228; 0.9277 0.0849 0.7797; 0.8049 0.0678 0.5654; 0.9163 0.1176 0.3557; 0.8137 0.1138 0.1103; 0.6102 0.8612 0.8790; 0.6133 0.9165 0.6281; 0.6161 0.8834 0.3775; 0.6305 0.9064 0.1300; 0.6099 0.6647 0.6277; 0.6710 0.6460 0.3387; 0.5803 0.6577 0.0805; 0.6082 0.3842 0.8954; 0.6310 0.3046 0.6089; 0.6282 0.3882 0.1583; 0.6760 0.1426 0.8368; 0.6548 0.1670 0.3432; 0.5677 0.1572 0.0652; 0.3596 0.8642 0.8762; 0.3721 0.8528 0.6238; 0.3630 0.8472 0.3770; 0.3867 0.8561 0.1230; 0.4535 0.5957 0.8356; 0.3263 0.6025 0.5870; 0.4278 0.5941 0.2981; 0.3173 0.5933 0.0674; 0.3679 0.3611 0.8814; 0.3827 0.3434 0.6386; 0.3680 0.3455 0.3668; 0.3788 0.3607 0.1216; 0.4272 0.0914 0.8259; 0.3393 0.0960 0.5766; 0.4275 0.0745 0.3257; 0.3316 0.1050 0.0925; 0.1233 0.8789 0.8642; 0.1322 0.8899 0.6211; 0.1117 0.8974 0.3766; 0.1452 0.8847 0.1312; 0.1891 0.6491 0.8265; 0.0702 0.6527 0.5738; 0.1797 0.6573 0.3287; 0.0634 0.6656 0.0691; 0.1219 0.3884 0.8743; 0.1386 0.3935 0.6246; 0.1138 0.3907 0.3750; 0.1363 0.4071 0.1234; 0.1745 0.1499 0.8420; 0.0839 0.1479 0.5812; 0.1803 0.1525 0.3333; 0.0866 0.1720 0.0981"}}, "notes_on_the_results": {"doubts": ["In every method the tetragonal cell has distorted with the cell's own period, and only 39 to 66% of the Hf and Zr that could have eight bonds keep them. That can halve its permittivity.", "In r²SCAN+rVV10 the tetragonal cell would deform if it were wholly free, so its permittivity is only that of a held cell. The other methods weren't tested for that."]}, "run_times": ["one phase's search with PET-MAD, and its r²SCAN+rVV10 relaxations in our DFT code, 3 runs (93 atoms): 1,782 to 3,040 s each on 4 vCPUs (AMD EPYC).", "one phase's search with PET-MAD, and its r²SCAN+rVV10 relaxations in our DFT code, 3 runs (93 atoms): 2,552 to 5,833 s each on 8 vCPUs (AMD EPYC).", "r²SCAN+rVV10 relaxations and responses to fields and strains, for 3 phases, in our DFT code (93 atoms): 2,692 s on 16 vCPUs (AMD EPYC).", "the phases relaxed again in r²SCAN, in our DFT code, with steps from PET-MAD (93 atoms): 222 s on 8 vCPUs (AMD EPYC).", "r²SCAN relaxations and responses to fields and strains, for 3 phases, in our DFT code (93 atoms): 1,367 s on 16 vCPUs (AMD EPYC).", "the phases relaxed again in PBEsol, in our DFT code, with steps from PET-MAD (93 atoms): 167 s on 8 vCPUs (AMD EPYC).", "PBEsol relaxations and responses to fields and strains, for 3 phases, in our DFT code (93 atoms): 1,263 s on 16 vCPUs (AMD EPYC).", "the phases relaxed again in LDA, in our DFT code, with steps from PET-MAD (93 atoms): 128 s on 8 vCPUs (AMD EPYC).", "LDA relaxations and responses to fields and strains, for 3 phases, in our DFT code (93 atoms): 1,068 s on 16 vCPUs (AMD EPYC).", "HSE06 relaxations and responses to fields and strains, for 3 phases, in our DFT code (93 atoms): 468 s on one H200."]}